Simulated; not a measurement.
{"formula": "CoNi2Pt", "space_group": "Cm", "property": "electric field gradients and quadrupole couplings", "method": {"name": "r²SCAN", "program": "our DFT code", "known_error": "These runs use our DFT code's usual PAW data, as the ground state did."}, "notes": ["The gradients are for atoms at rest. Vzz is the tensor's principal value of largest size. A coupling is the size of eQVzz/h, for the isotope's tabulated quadrupole moment Q (Stone, IAEA, INDC(NDS)-0833, 2021). A site's number counts its element's sites in the structure's order.", "Spin–orbit coupling is left out, which can move the gradients at and beside Pt. In our tests it moved some heavy elements' by next to nothing, and Bi's in Bi₂Se₃ by over half.", "We haven't compared a gradient at Pt with measurement, so the known error doesn't cover it.", "The gradients are those of the magnetic state, whose order, uneven filling of the orbitals or slight distortion can give a site a gradient or an asymmetry that the structure's symmetry forbids. Where it makes a site's atoms differ, the largest is given. An NQR line leaves out the hyperfine field of that order, which would split it.", "The remaining notes are on the crystal's structure and ground state.", "r²SCAN puts the magnetic metals Cr, Fe and Co too low in energy beside many of their compounds, so one that has been made can seem unstable, most of all where that element is among its competing phases.", "r²SCAN can give a metal moments that are too large, or that the real one lacks, and can choose the wrong order."], "caution": "Some of these results are doubtful; see the notes after them.", "structure": {"cell": {"a": 8.457, "b": 2.614, "c": 4.418, "beta": 100.3}, "sites": [["Co", "2a", 0, 0, 0], ["Ni", "2a", 0.2522, 0, 0.7582], ["Ni", "2a", 0.5043, 0, 0.5249], ["Pt", "2a", 0.7519, 0, 0.2604]], "relaxed_in": "r²SCAN", "starting_structure": "a calculated one from the Alexandria database"}, "values": {"sites": {"Co": {"Vzz_1e21_V_per_m2": 2.23, "asymmetry": 0.27, "isotope": "59Co", "quadrupole_coupling_size_MHz": 22.7, "highest_NQR_line_MHz": 4.83}, "Ni1": {"Vzz_1e21_V_per_m2": 1.45, "asymmetry": 0.63, "isotope": "61Ni", "quadrupole_coupling_size_MHz": 5.7, "highest_NQR_line_MHz": 3.03}, "Ni2": {"Vzz_1e21_V_per_m2": -3.46, "asymmetry": 0.78, "isotope": "61Ni", "quadrupole_coupling_size_MHz": 13.5, "highest_NQR_line_MHz": 7.42}, "Pt": {"Vzz_1e21_V_per_m2": -7.75, "asymmetry": 0.39, "Vzz_axis": "along b (towards a neighbouring Pt)"}}}, "ground_state": {"method": "r²SCAN", "program": "our DFT code", "energy_above_hull_meV_per_atom": 54, "magnetic_order": "ferromagnetic"}, "notes_on_the_results": {"notes": ["By Löwdin's projections in our DFT code, Pt's d orbitals hold 9.03 electrons, and dxy + dx²−y² − (dxz + dyz)/2 − dz² is +0.04, with z along the axis of Vzz. These counts move charge from anions to cations, so they compare only between sites with like neighbours, and to about 0.03 electron. A positive imbalance makes Vzz more positive, but uneven p orbitals, which aren't counted, often outweigh it.", "The gradient at Pt is what is left of large parts that cancel.", "The gradient at Ni1 and Ni2 is less sure than the known error says. In our repeats of gradients over 0.3 × 10²¹ V/m² that passed our other checks, our DFT code's and VASP's sizes differed by over a quarter at 17 of 48 sites of Ni, against 4% of the sites of most other elements.", "At Co, Ni1 and Ni2, a coarser mesh of k-points may change the gradient by up to a quarter, or by 0.04 × 10²¹ V/m² where it is small.", "The remaining notes are on the crystal's structure and ground state.", "Another structure of this formula, one from Alexandria in space group I-4m2, lies 35 meV per atom below the crystal."]}, "run_times": {"this_property": ["Our DFT code, r²SCAN single point with electric field gradients (4 atoms, 21,296 k-points, spin-polarised): 7.7 min on 16 vCPUs (Intel Xeon).", "Our DFT code, r²SCAN single point with electric field gradients on a coarser k-mesh as a check (4 atoms, 8,192 k-points, spin-polarised): 3.9 min on 16 vCPUs (Intel Xeon).", "Our DFT code, r²SCAN single point (4 atoms, 5,184 k-points, spin-polarised): 4.9 min on 16 vCPUs (Intel Xeon).", "Together these used 4.4 vCPU-hours."]}}